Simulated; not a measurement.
{"formula": "In2Se2S", "space_group": "I4_1md", "property": "Seebeck coefficient against doping and temperature", "of": {"carriers": "holes"}, "method": {"name": "Boltzmann equation at a constant relaxation time, on HSE06's bands with spin–orbit coupling, as our own script fitted them to its levels and r²SCAN's", "program": "The DFT code and BoltzTraP2 26.3.1"}, "notes": ["BoltzTraP2 interpolated the bands from 118 k-points that symmetry leaves distinct, and misses further points near the edges by about 1 meV.", "Each mass is that of one parabolic band with as many holes and the same conductivity or Seebeck coefficient.", "The values without an axis are for grains of all orientations side by side.", "While one sign of carrier conducts, the coefficient depends on how the relaxation time changes with energy, and not on its length. The second set of values has scattering in proportion to the density of states, which in doped crystals missed measurements by more, nearly always falling short, and sometimes had the wrong sign.", "Doping only moves the Fermi level in the static crystal's bands, which is crude at 10²¹ per cm³. Phonon drag and polarons are left out, and whether the crystal can be so doped or so heated isn't calculated.", "The remaining notes are on the crystal's structure and ground state.", "The gap in r²SCAN+rVV10 is typically 20 to 30% too narrow, by our tests."], "caution": "Some of these results are doubtful; see the notes after them.", "values": {"net_doping_per_cm3": [1e+18, 1e+19, 1e+20, 1e+21], "seebeck_coefficient_microvolt_per_K": {"300 K": [491, 302, 159, 73], "600 K": [650, 453, 270, 117], "900 K": [716, 518, 324, 142]}, "seebeck_coefficient_with_scattering_by_density_of_states_microvolt_per_K": {"300 K": [385, 196, 64, 40], "600 K": [523, 328, 156, 78], "900 K": [613, 416, 232, 107]}, "seebeck_coefficient_by_axis_microvolt_per_K": {"a": {"300 K": [491, 302, 162, 75], "600 K": [654, 458, 275, 120], "900 K": [720, 522, 328, 144]}, "c": {"300 K": [490, 298, 137, 10], "600 K": [595, 398, 208, 41], "900 K": [646, 448, 253, 76]}}, "conductivity_over_relaxation_time_1e18_per_ohm_m_s": {"300 K": [0.036, 0.35, 3.1, 29], "600 K": [0.031, 0.3, 3.0, 28], "900 K": [0.028, 0.28, 2.8, 26]}, "conductivity_over_relaxation_time_by_axis_1e18_per_ohm_m_s": {"a": {"300 K": [0.049, 0.48, 4.2, 41], "600 K": [0.042, 0.42, 4.1, 40], "900 K": [0.04, 0.4, 3.9, 38]}, "c": {"300 K": [0.01, 0.1, 0.87, 3.6], "600 K": [0.0069, 0.068, 0.61, 3.0], "900 K": [0.0047, 0.046, 0.43, 2.5]}}, "fermi_level_below_the_valence_band_top_eV": {"300 K": [-0.08, -0.01, 0.07, 0.22], "600 K": [-0.23, -0.11, 0.02, 0.2], "900 K": [-0.42, -0.24, -0.05, 0.18]}, "conductivity_mass_in_electron_masses": {"300 K": [0.77, 0.8, 0.91, 0.98], "600 K": [0.92, 0.93, 0.95, 1.0], "900 K": [1.0, 1.0, 1.0, 1.1]}, "seebeck_mass_in_electron_masses": {"300 K": [0.98, 1.0, 1.4, 2.5], "600 K": [1.7, 1.7, 1.9, 2.2], "900 K": [1.9, 1.9, 1.9, 1.9]}, "highest_power_factor_over_relaxation_time_1e10_W_per_m_K2_s": {"300 K": 15, "600 K": 39, "900 K": 54}, "doping_at_that_power_factor_per_cm3": {"300 K": 9e+20, "600 K": 8e+20, "900 K": 8e+20}, "seebeck_coefficient_at_that_power_factor_microvolt_per_K": {"300 K": 79, "600 K": 135, "900 K": 163}, "with_a_coefficient_of_at_least_100_microvolt_per_K": {"highest_power_factor_over_relaxation_time_1e10_W_per_m_K2_s": {"300 K": 14}, "doping_at_that_power_factor_per_cm3": {"300 K": 5e+20}, "seebeck_coefficient_at_that_power_factor_microvolt_per_K": {"300 K": 101}}, "gap_of_these_bands_eV": 2.28}, "structure": {"cell": {"a": 7.421, "c": 11.952}, "sites": [["In", "8b", 0, 0.2388, 0], ["Se", "8b", 0, 0.24, 0.2171], ["S", "4a", 0, 0, 0.6297]], "relaxed_in": "r²SCAN+rVV10", "starting_structure": "a calculated one from the Alexandria database"}, "ground_state": {"method": "r²SCAN+rVV10", "program": "dft", "energy_above_hull_meV_per_atom": 86, "magnetic_order": "none"}, "notes_on_the_results": {"notes": ["The bands are r²SCAN's, corrected by a fit to HSE06's own levels at 35 k-points. Near the edges the fit misses a point that is left out of it by about 2 meV, on average.", "The bands have a gap of 2.28 eV, against a gap of 1.82 eV in r²SCAN with spin–orbit coupling.", "Within 0.3 eV of their top, the valence bands have maxima at Γ (one valley) and at Γ (one valley, 0.10 eV lower).", "The highest power factor is sought among the dopings of 10¹⁷ to 10²¹ per cm³ that give the coefficient the carriers' own sign, and leave the Fermi level within 0.5 eV of the gap. At 300 K its coefficient is under 100 μV/K in size, so the carriers' own conduction of heat would leave a poor thermoelectric."], "on_the_method": {"known_error": "In our only tests with gaps over 1 eV in r²SCAN, on three oxides and TiCoSb, whose gaps reach 2.2 eV, it fell short of all 14 measured coefficients, typically by a third."}}, "run_times": {"this_property": ["r²SCAN single point, 2 runs (10 atoms): 5 s (3×3×3 k-mesh) and 13 s (5×5×5 k-mesh) on 4 vCPUs (Intel Xeon).", "r²SCAN single point with band energies, 3 runs (10 atoms, 3×3×3 k-mesh): from 9 s (bands at 8 k-points) to 32 s (bands at 42 k-points) on 4 vCPUs (Intel Xeon), summing to 53 s.", "r²SCAN+SOC single point with band energies, 4 runs (10 atoms, 3×3×3 k-mesh): from 9 s (bands at 8 k-points) to 37 s (bands at 75 k-points) on 16 vCPUs (AMD EPYC), summing to 1.7 min.", "r²SCAN+SOC single point with band energies (10 atoms, 3×3×3 k-mesh, bands at 5 k-points): 50 s on 4 vCPUs (Intel Xeon).", "Gaussian-process model of a hybrid's correction to the bands, 3 runs: 1 to 2 s each on 4 vCPUs (AMD EPYC), summing to 4 s.", "HSE06+SOC single point with band energies, 2 runs (10 atoms, 16 k-points, light settings): 2.8 min (bands at 12 k-points) and 9.4 min (bands at 18 k-points) on 16 vCPUs (AMD EPYC).", "BoltzTraP2, band interpolation and Boltzmann transport (10 atoms, 16 bands, 118 irreducible k-points): 4 s on 4 vCPUs (AMD EPYC).", "BoltzTraP2, band interpolation and search for valleys (10 atoms, 16 bands, 118 irreducible k-points): 2 s on 4 vCPUs (AMD EPYC).", "Together these used 3.8 vCPU-hours."]}}